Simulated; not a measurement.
{"formula": "Mg2TeSe", "space_group": "I-42d", "property": "point defect", "of": {"defect": "Se vacancy"}, "method": {"name": "DD-RSH-CAM supercell at one k-point, with the atoms held where r²SCAN+rVV10 left them after a search in PBEsol, and corrected for its size", "program": "VASP 6.6.1, with our DFT code for the band gap and the permittivities, and pydefect 0.10.1 for the correction", "known_error": "Seven anion vacancies' levels were 0.2 eV from measured ones on average."}, "notes": ["Charges from +2 to −2 were calculated, in a supercell of 48 atoms whose images lie 11.6 Å apart. There, at one mean-value k-point, away from Γ, VASP relaxed 13 defect structures with PBEsol, and then, with r²SCAN+rVV10, the best at each charge that the defect held. A relaxation stops, often at its first step in the second functional, once it is predicted to gain under 4 meV more in the first or 8 meV in the second, and that gain is counted. One that runs out of steps may have up to 50 meV left. The size correction (after Kumagai and Oba) uses a static permittivity of 7.0 to 7.1 by axis.", "The remaining notes are on the crystal's structure and ground state.", "The gap in r²SCAN+rVV10 is typically 20 to 30% too narrow, by our tests.", "With spin–orbit coupling a gap in r²SCAN+rVV10 is usually too narrow, so it needn't be nearer the real one than the gap without."], "structure": {"cell": {"a": 6.189, "c": 12.314}, "sites": [["Mg", "8d", 0.2773, 0.25, 0.125], ["Te", "4a", 0, 0, 0], ["Se", "4b", 0, 0, 0.5]], "relaxed_in": "r²SCAN+rVV10", "starting_structure": "a calculated one from the Alexandria database"}, "values": {"host_band_gap_eV": 4.02, "stable_charges": [2, 0, -1], "transition_levels": [{"charges": "+2/0", "above_valence_band_eV": 2.14, "below_conduction_band_eV": 1.88}, {"charges": "0/-1", "above_valence_band_eV": 3.52, "below_conduction_band_eV": 0.5}]}, "ground_state": {"method": "r²SCAN+rVV10", "program": "our DFT code", "energy_above_hull_meV_per_atom": 22, "magnetic_order": "none"}, "notes_on_the_results": {"notes": ["VASP then ran DD-RSH-CAM on five of the defect's structures and on the perfect cell, with the atoms held. Those are the states that were stable in r²SCAN or might become so, and the hybrid hasn't tested any other charge. The valence-band top is the perfect cell's highest level, moved by r²SCAN's step from its k-point to the true top, and the gap of 4.0 eV is DD-RSH-CAM's by our DFT code. These values leave out spin–orbit coupling, which narrows the ground state's gap by 0.17 eV. DD-RSH-CAM's share of exact exchange falls from 100% at short range to 21% at long range, which is the inverse of the crystal's electronic permittivity, and is half way between at 0.4 Å.", "As the Fermi level rises through the gap, the defect's charge goes from +2 to 0, then −1. (+2/0) lies 2.14 eV above the valence-band top and 1.88 eV below the conduction-band bottom. It takes more than one electron at once (negative U), and there the charge +1 lies 0.14 eV higher. (0/−1) lies 3.52 eV above the valence-band top and 0.50 eV below the conduction-band bottom.", "Counting from the valence-band top, the study from r²SCAN+rVV10's energies, in HSE06's gap of 3.3 eV, has (+2/0) at 1.51 eV; (0/−1) at 3.05 eV. That puts (+2/0) 1.76 eV and (0/−1) 0.22 eV below HSE06's conduction-band bottom.", "At a charge of +2, its 4 nearest Mg (at first 2.58 Å away) move about 0.75 Å outwards. At a charge of 0, its 4 nearest Mg (at first 2.58 Å away) move about 0.3 Å inwards. At a charge of −1, with one unpaired electron and 78% of the atoms' spin on four Mg and four Te, its 4 nearest Mg (at first 2.58 Å away) move about 0.4 Å inwards.", "The remaining notes are on the crystal's structure and ground state.", "An estimate puts this formula's other structure higher. It rests on a stored DFT result in our DFT code's r²SCAN, shifted by a fit to the scale of our DFT code's r²SCAN+rVV10. Only the shift depends on a structure that a learned potential relaxed."]}, "run_times": {"this_property": ["Our DFT code, r²SCAN DFPT permittivity and Born charges with their ground state (8 atoms, 75 k-points, further k-points of its own for the field's response): 12 s on 16 vCPUs (AMD EPYC).", "Our DFT code, RPA@r²SCAN dielectric matrix at one q-point with its ground state (8 atoms, 4 k-points, 984 empty bands, 150 eV screening cutoff): 17 s on 16 vCPUs (AMD EPYC).", "Our DFT code, DD-RSH-CAM single point (8 atoms, 75 k-points): 45 s on 16 vCPUs (AMD EPYC).", "Our DFT code, DD-RSH-CAM's screened stand-in single point with band energies (8 atoms, 75 k-points, bands at 2 k-points): 76 s on 16 vCPUs (AMD EPYC).", "Our DFT code, r²SCAN single point, 2 runs (8 atoms): 7 s (36 k-points) and 9 s (144 k-points) on 4 vCPUs (AMD EPYC).", "Our DFT code, r²SCAN single point with band energies, 3 runs (8 atoms): from 10 s (36 k-points, bands at 9 k-points) to 12 s (36 k-points, bands at 49 k-points) on 4 vCPUs (AMD EPYC), summing to 33 s.", "Our DFT code, HSE06 single point with band energies (8 atoms, 3×3×3 k-mesh, bands at 2 k-points): 22 s on 16 vCPUs (AMD EPYC).", "Our DFT code, r²SCAN DFPT Γ-point phonons, permittivity and Born charges with their ground state (8 atoms, 36 k-points, further k-points of its own for the field's response): 87 s on 4 vCPUs (AMD EPYC).", "pydefect, finite-size charge corrections, 18 runs: 2 to 3 s each on 4 vCPUs, summing to 40 s.", "Its runs, timed or not, include those on the perfect crystal, and the semilocal search for the defect's structures."]}}